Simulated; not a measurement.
{"formula": "Sn2Ta2O7", "space_group": "Fd-3m", "property": "the band gap as a Kohn–Sham gap plus an explicit derivative discontinuity", "method": {"name": "the GLLB-SC potential, starting from the crystal as relaxed in r²SCAN", "program": "GPAW 26.7.0", "run_in": "GLLB-SC", "in_general": "Kuisma and colleagues' potential (2010) models exact exchange, and jumps when an electron is added. It runs self-consistently on the ground state's structure, in any antiferromagnetic order, without spin–orbit coupling. Against measured gaps (Tran and Blaha's list, 2017), at measured cells, ours err by 0.35 eV without bias for 29 common s–p semiconductors. They average 0.8 eV too high for 19 wide-gap insulators, and 0.9 too low for four copper(I) compounds. GPAW gives the levels and the discontinuity, and our own scripts find the band edges. Any check in JDFTx uses pseudopotentials from an atomic solver of our own, since it can't read GPAW's files."}, "values": {"band_gap_in_GLLB-SC_in_eV": 2.33, "excess_of_the_least_direct_gap_over_the_band_gap_in_GLLB-SC_in_eV": 0.16}, "structure": {"origin_choice": 2, "cell": {"a": 10.629}, "sites": [["Sn", "16c", 0, 0, 0], ["Ta", "16d", 0.5, 0.5, 0.5], ["O", "8a", 0.125, 0.125, 0.125], ["O", "48f", 0.4377, 0.125, 0.125]], "relaxed_in": "r²SCAN", "starting_structure": "a calculated one from the Materials Project"}, "notes_on_the_results": {"notes": ["Band gap in GLLB-SC, by GPAW, on the structure that r²SCAN gave: 2.33 eV, indirect, from L to Γ. The least direct gap is 2.49 eV, at L.", "The Kohn–Sham levels lie 1.88 eV apart, and the derivative discontinuity raises the empty ones by 0.45 eV.", "Band gap in r²SCAN itself, by our DFT code in the ground state: 1.65 eV, indirect, from L to Γ."]}, "run_times": {"this_calculation": ["GPAW, GLLB-SC ground state and band-edge search (22 atoms, 3×3×3 k-mesh): 15 min on 16 vCPUs (Intel Xeon)."]}}